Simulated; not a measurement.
{"formula": "Fr2PuCl6", "space_group": "P-3m1", "property": "orbital make-up of the electronic states", "method": {"name": "r²SCAN+U (U = 1 eV on Pu), with Löwdin's projections of the states", "program": "dft", "known_error": "We haven't tested it with a U on an f shell, and without a U another choice of orbitals often changes a share by 10 to 60% of itself, and typically moves a centre by 0.1 eV, or by 0.3 for an early metal's d and 0.7 for a metal's p."}, "notes": ["The DFT code projects the states on free atoms' orbitals, made orthogonal by Löwdin's method, and our own script averages over energy, so counts and shares are approximate.", "A shell's centre is the mean energy of the middle 80% of its filled states, over all its element's atoms, and its marks are the means around their 10% and 90% points. Its count includes its share of the bonds, so a formally empty shell has one too.", "Energies are from the valence-band top, and states are counted down to −12 eV, or −17 for Pu 6d and Cl 3p. A shell may have gaps between its marks, so its centre is a mean and needn't be a level. Weight in a distant band can pull a mark far out, and the centre too.", "The U lowers the filled states of the shell that it acts on and raises the empty ones, so these figures depend on its size.", "In reality the 5f states of Pu are much changed by spin–orbit coupling and by correlation, which are left out, so their figures are only a rough guide.", "The shares of the highest filled and the lowest empty state are means over any states that are degenerate with them. Those within 0.3 eV can differ, since a flatter band nearby can outweigh that state.", "The rest of the states lies in shells that aren't named, such as most elements' outer s, or in no orbital, as between the atoms. Most metals' empty p shells aren't projected on, so their neighbours' counts and shares take in part of that weight.", "The d shell of Pu is wide enough to take in part of the neighbours' states, so its weight in the filled states can be too high.", "The remaining notes are on the crystal's structure and ground state.", "Nearly all the compounds of Fr from which the hull is built are copies of like elements' compounds, so a missing competing phase is likelier than usual.", "r²SCAN+U can choose the wrong magnetic order, or give one to a crystal that really has none."], "caution": "The crystal's structure or ground state is in some doubt; see the notes after the results.", "structure": {"cell": {"a": 7.555, "c": 6.238}, "sites": [["Fr", "2d", "1/3", "2/3", 0.269], ["Pu", "1a", 0, 0, 0], ["Cl", "6i", 0.1638, 0.8362, 0.7617]], "relaxed_in": "r²SCAN+U (U = 1 eV on Pu)", "starting_structure": "a guess, made by putting other elements into another crystal's structure, with its cell estimated from like compounds, by learned potentials and a fit to DFT's volumes"}, "values": {"filled_shells": {"Pu 6d": {"electrons_per_atom": 2.3, "centre_eV": null, "lower_mark_eV": null, "upper_mark_eV": -1.6}, "Pu 5f": {"electrons_per_atom": 4.8, "centre_eV": -1.43, "lower_mark_eV": -2.1, "upper_mark_eV": -0.2}, "Cl 3p": {"electrons_per_atom": 5.4, "centre_eV": -1.27, "lower_mark_eV": -2.3, "upper_mark_eV": -0.4}}, "shares_within_0.3_eV_of_the_valence_band_top_percent": {"Cl 3p": 65, "Pu 5f": 33, "the rest": 2}, "shares_within_0.3_eV_of_the_conduction_band_bottom_percent": {"Pu 5f": 85, "Cl 3p": 14, "the rest": 2}, "shares_of_the_highest_filled_state_percent": {"Cl 3p": 56, "Pu 5f": 42, "the rest": 1}, "shares_of_the_lowest_empty_state_percent": {"Pu 5f": 91, "Cl 3p": 7, "the rest": 2}, "other_spins_edge_below_the_valence_band_top_eV": 0.38, "other_spins_edge_above_the_conduction_band_bottom_eV": 1.11, "top_and_bottom_have_opposite_spins": false}, "ground_state": {"method": "r²SCAN+U", "program": "dft", "energy_above_hull_meV_per_atom": 0, "magnetic_order": "ferromagnetic", "kind_of_order_is_decided_in_this_method": false}, "notes_on_the_results": {"notes": ["Part of Pu 6d lies far down, among the s bands, which pull its lower mark down to −13.6 eV, and can pull its centre too, which comes out at −4.65 eV, so neither is given as a value.", "The remaining notes are on the crystal's structure and ground state.", "The ground state's moments on plutonium are the spins alone, without the orbital moments that spin–orbit coupling brings. The real moments on plutonium, and their order, may be quite different, or they may vanish.", "The magnetic order is undecided, since the lowest states are too close to rank with confidence.", "The electrons with a U may settle in several states, and this is the lowest that a search found in this cell."]}, "run_times": {"this_property": ["r²SCAN+U single point with density of states (9 atoms, 4×4×4 k-mesh, 9×9×9 k-mesh for the density of states, spin-polarised): 51 s on 16 vCPUs (Intel Xeon)."]}}